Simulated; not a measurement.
{"formula": "LaY4Se6", "space_group": "Cmcm", "property": "band gap", "method": {"name": "HSE06, without phonons or spin–orbit coupling", "program": "dft", "known_error": "In our tests HSE06 closed several narrow gaps, of up to 0.3 eV, and an optical one of 0.75 eV. A zero can also be false where the real crystal has a lower symmetry."}, "notes": ["The calculation keeps the crystal's symmetry, so it could miss a gap that needs orbitals or charges to order, or atoms to pair."], "structure": {"cell": {"a": 4.055, "b": 13.335, "c": 20.686}, "sites": [["La", "4c", 0, 0.1578, 0.25], ["Y", "8f", 0, 0.0908, 0.6255], ["Y", "8f", 0, 0.3594, 0.5386], ["Se", "4a", 0, 0, 0], ["Se", "4c", 0, 0.822, 0.25], ["Se", "8f", 0, 0.2678, 0.0905], ["Se", "8f", 0, 0.452, 0.6641]], "relaxed_in": "r²SCAN+rVV10", "starting_structure": "a calculated one from the Alexandria database"}, "values": {"band_gap_eV": 0.0}, "ground_state": {"method": "r²SCAN+rVV10", "program": "dft", "energy_above_hull_meV_per_atom": 14, "band_gap_eV": 0.0, "magnetic_order": "none"}, "run_times": {"this_property": ["HSE06 single point with band energies (22 atoms, 20 k-points, bands at 9 k-points): 94 s on 32 vCPUs (Intel Xeon)."]}}